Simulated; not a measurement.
{"formula": "K2NaAlP2", "space_group": "Ibam", "property": "vacancy", "of": {"defect": "K vacancy", "charge": 0}, "method": {"name": "r²SCAN+rVV10 supercell, relaxed in a fixed cell", "program": "dft", "known_error": "In 25 pure metals the vacancy's energy was 0.3 eV from the measured one on average and up to 1.1 eV off, and five vacancies other than O's in compounds with a gap were 0.2 to 1.1 eV too low; no alloy or metallic compound was checked, and of magnetic compounds only two oxides, whose O vacancies were 0.3 and 0.9 eV too high."}, "notes": ["It is in a supercell of 60 atoms that repeats every 12.3 Å.", "In the compound the chemical potential of K is at most its element's, and wherever it is lower, the vacancy costs less by as much.", "This functional tends to spread holes that may really be localised, with a distortion and a deep level, and no starting structure was made to localise a single one.", "Only the neutral defect was calculated, though in a crystal with a gap a charged one may cost less.", "The remaining notes are on the crystal's structure and ground state.", "The gap in r²SCAN+rVV10 is typically 20 to 30% too narrow, by our tests."], "structure": {"cell": {"a": 6.558, "b": 14.485, "c": 6.253}, "sites": [["K", "8j", 0.2361, 0.1764, 0], ["Na", "4a", 0, 0, 0.25], ["Al", "4b", 0.5, 0, 0.25], ["P", "8j", 0.1989, 0.4079, 0]], "relaxed_in": "r²SCAN+rVV10", "starting_structure": "a calculated one from the Materials Project"}, "values": {"formation_energy_with_its_atom_put_in_its_element_eV": 1.93, "the_same_with_no_atom_moved_eV": 2.26, "element_as": "bcc K (space group Im-3m)", "change_of_net_moment_muB": null}, "ground_state": {"method": "r²SCAN+rVV10", "program": "dft", "energy_above_hull_meV_per_atom": 0, "magnetic_order": "none"}, "notes_on_the_results": {"notes": ["Relaxing moves the nearest atoms: 6 P by between 0.02 Å inwards and 0.14 Å outwards; 2 Na by 0.22 Å inwards; 2 Al by 0.05 Å inwards; 4 K by 0.15 to 0.29 Å inwards.", "It has no moment in this cell, where both spins share an odd number of electrons equally, though a lone vacancy would have at least one unpaired. The crystal's gap in r²SCAN+rVV10 is 2.13 eV, and the vacancy leaves 1.0 holes in the valence band or near it. Electrons or holes crowd the band of so small a cell, and an estimate of that, 0.02 eV, has been taken off the energy.", "A learned potential (PET-OMat) gave DFT its first guess, and found no other low minimum by pushing the atoms around this vacancy."]}, "run_times": {"this_property": ["The learned potential PET-OMat, relaxations of a supercell with a vacancy (59 atoms, 1 defect position): 41 s on 16 vCPUs (AMD EPYC).", "r²SCAN+rVV10 relaxation in a fixed cell, 3 runs (4 k-points): from 26 s (60 atoms, 4 steps) to 59 s (59 atoms, spin-polarised, 3 steps) on 16 vCPUs (Intel Xeon), summing to 2.1 min.", "r²SCAN+rVV10 single point, 5 runs (59 atoms, spin-polarised): from 12 s (4 k-points) to 1.9 min (16 k-points) on 16 vCPUs, summing to 4.8 min.", "r²SCAN+rVV10 single point, 2 runs (12 atoms): 18 s (20 k-points) and 33 s (80 k-points) on 4 vCPUs (Intel Xeon).", "Together these used 2.1 vCPU-hours.", "Its runs, timed or not, include those on the perfect crystal, but not any shared ones behind its element's energy."]}}